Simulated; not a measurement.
{"formula": "Eu5(BO3)3Cl", "space_group": "C222_1", "property": "magnetic ordering temperature, exchange couplings and magnons", "method": {"name": "r²SCAN+U (U = 5.4 eV on Eu) linear response, with a classical Monte Carlo", "program": "The DFT code and UppASD 6.0.2", "known_error": "It gave 0.5 to 2.9 times the measured one, and came within a quarter for none."}, "notes": ["The spins are turned slightly, with all the electrons free to relax, and the energy is mapped on E = −Σ J e·e over pairs of unit vectors, so a positive J favours parallel spins.", "The Curie–Weiss temperature is much rougher than an ordering temperature, and can have the wrong sign where couplings compete.", "A coupling's neighbours are the number of such pairs that an atom of its first site has, on average.", "With the same couplings, quantum spins S would have mean-field and Curie–Weiss temperatures (S + 1)/S times as large as these classical ones.", "The model leaves out the spins' dipolar energy, which matters where they order at a few kelvin.", "With a U the couplings and magnons may still be too strong. Classical spins order too low, which can hide that in the temperature.", "An element's sites are numbered as they come in the structure.", "The remaining notes are on the crystal's structure and ground state.", "r²SCAN can make the volume of a compound of divalent Eu 5% too small.", "r²SCAN puts europium's filled 4f states too high, so the real gap may be much wider than r²SCAN's.", "r²SCAN can choose the wrong magnetic order, or give one to a crystal that really has none."], "caution": "The crystal's structure or ground state is in some doubt; see the notes after the results.", "values": {"curie_temperature_K": 12, "mean_field_temperature_K": 17, "curie_weiss_temperature_K": 17, "model_keeps_the_order": true, "magnon_bandwidth_meV": 2.0, "spin_wave_stiffness_meV_Å2": 3.0, "exchange_stiffness_pJ_per_m": 0.16, "mean_spins_with_what_they_induce_μB": {"Eu1": 7.0, "Eu2": 7.0, "Eu3": 7.0, "Eu4": 7.0}, "chief_couplings": [{"pair": "Eu2–Eu3", "distance_Å": 3.68, "neighbours": 2, "J_meV": 0.53}, {"pair": "Eu2–Eu3", "distance_Å": 3.86, "neighbours": 1, "J_meV": 0.27}, {"pair": "Eu4–Eu4", "distance_Å": 3.72, "neighbours": 1, "J_meV": 1.71}, {"pair": "Eu4–Eu4", "distance_Å": 3.83, "neighbours": 1, "J_meV": 0.03}, {"pair": "Eu1–Eu2", "distance_Å": 3.73, "neighbours": 2, "J_meV": 0.7}, {"pair": "Eu1–Eu3", "distance_Å": 3.74, "neighbours": 2, "J_meV": 0.65}, {"pair": "Eu1–Eu4", "distance_Å": 3.84, "neighbours": 2, "J_meV": 0.22}, {"pair": "Eu3–Eu4", "distance_Å": 3.85, "neighbours": 2, "J_meV": 0.89}, {"pair": "Eu2–Eu4", "distance_Å": 4.28, "neighbours": 2, "J_meV": 0.38}]}, "structure": {"cell": {"a": 9.958, "b": 14.168, "c": 7.365}, "sites": [["Eu", "4a", 0.238, 0, 0], ["Eu", "4b", 0, 0.3645, 0.25], ["Eu", "4b", 0, 0.6372, 0.25], ["Eu", "8c", 0.1325, 0.1272, 0.5616], ["B", "4a", 0.6289, 0, 0], ["B", "8c", 0.1988, 0.2129, 0.9698], ["O", "4a", 0.4891, 0, 0], ["O", "8c", 0.1196, 0.147, 0.8848], ["O", "8c", 0.1469, 0.3005, 0.0117], ["O", "8c", 0.1676, 0.3074, 0.5096], ["O", "8c", 0.1952, 0.4994, 0.1638], ["Cl", "4b", 0, 0.0507, 0.25]], "relaxed_in": "r²SCAN", "starting_structure": "a calculated one from the Materials Project"}, "ground_state": {"method": "r²SCAN", "program": "dft", "energy_above_hull_meV_per_atom": 26, "magnetic_order": "ferromagnetic"}, "notes_on_the_results": {"notes": ["Europium's couplings are weak, so they can be sensitive to the PAW data, to the U, and to the orbitals on which that acts, which here are orthogonalised pseudo-atomic ones.", "In this calculation it is an insulator.", "All of one atom's couplings add up to: Eu1 +3.87, Eu2 +4.27, Eu3 +4.72, Eu4 +4.32 meV. The model fades them out between 7 and 14 Å, and each sum is of the faded ones, though the chief couplings are given whole.", "In the model this order is stable against every small turn, so no spiral, canting or other order lies lower.", "The magnons are from linear spin-wave theory without anisotropy. Their stiffness is the geometric mean of three principal values that run from 2.0 to 4.5 meV Å².", "The response is on a k-mesh of 36 points, with a smearing of 0.05 eV.", "The remaining notes are on the crystal's structure and ground state.", "Going by its formulas, the lowest mixture of competing phases holds more trivalent Eu than the crystal does. r²SCAN binds that ion too weakly, and so puts the crystal too low against that mixture."]}, "run_times": {"this_property": ["r²SCAN+U single point (36 atoms, 36 k-points, spin-polarised, light settings): 27 s on 16 vCPUs (AMD EPYC).", "r²SCAN+U single point with exchange couplings (36 atoms, 36 k-points, spin-polarised): 11 min on 16 vCPUs (Intel Xeon).", "UppASD, classical Heisenberg Monte Carlo temperature scan with the model's ground state and spin waves (10 spins and 1,074 couplings per cell, supercells of some thousands of spins): 1.9 min on 2 vCPUs (Intel Xeon).", "Together these used 3.1 vCPU-hours."]}}